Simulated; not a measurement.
{"formula": "Hg2ReF6", "space_group": "P-31m", "property": "Bader charges", "method": {"name": "r²SCAN+rVV10, with Bader's analysis of the density", "program": "our DFT code", "known_error": "In our tests on over 100 crystals, our DFT code's and VASP's mean charges of an element differed by 0.01 e in the median, and by about 0.3 e at most, in perchlorates, where our DFT code's match a calculation with all the electrons."}, "notes": ["A Bader charge is not an oxidation state: in a salt it's usually smaller, and in an alloy it also counts how the atoms share the space.", "Our own script averages the atoms' charges, and gives any maximum of the density on a bond between two like atoms of a non-metal or metalloid to those atoms.", "Electrons between the atoms, as in an electride, count as an atom's unless the density has a maximum there.", "The values leave out spin–orbit coupling.", "The remaining notes are on the crystal's structure and ground state.", "Without a U, r²SCAN+rVV10 can turn an insulating oxide or halide with moments into a metal.", "The magnetic orders were compared without spin–orbit coupling, which is strong on Re, and can change which is lowest.", "r²SCAN+rVV10 can give a metal moments that are too large, or that the real one lacks, and can choose the wrong order."], "caution": "The crystal's structure or ground state is in some doubt; see the notes after the results.", "structure": {"cell": {"a": 4.874, "c": 7.149}, "sites": [["Hg", "2c", "1/3", "2/3", 0], ["Re", "1b", 0, 0, 0.5], ["F", "6k", 0.3088, 0, 0.3431]], "relaxed_in": "r²SCAN+rVV10", "starting_structure": "a calculated one from the Alexandria database"}, "values": {"mean_charges_e": {"Hg": 0.38, "Re": 3.01, "F": -0.63}, "mean_basin_volumes_Å3": {"Hg": 27.6, "Re": 9.7, "F": 13.7}}, "ground_state": {"method": "r²SCAN+rVV10", "program": "our DFT code", "energy_above_hull_meV_per_atom": 20, "magnetic_order": "antiferromagnetic", "kind_of_order_is_decided_in_this_method": false}, "notes_on_the_results": {"notes": ["The remaining notes are on the crystal's structure and ground state.", "The crystal lies 20 meV per atom above another structure of this formula, one from our own calculations in space group C2/m.", "The magnetic order is undecided, since the lowest states are too close to rank with confidence.", "In its magnetic order, a distortion strains the crystal by up to 0.8% and shifts atoms by up to 0.08 Å, which is averaged out in the structure that is given."]}, "run_times": {"this_property": ["Our DFT code, r²SCAN+rVV10 single point with Bader charges (18 atoms, 324 k-points, spin-polarised): 41 s on 16 vCPUs (AMD EPYC)."]}}